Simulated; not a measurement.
{"formula": "SrScMg4", "space_group": "F-43m", "property": "orbital make-up of the electronic states", "method": {"name": "r²SCAN, with Löwdin's projections of the states", "program": "our DFT code", "known_error": "In our tests on 61 crystals, our DFT code and VASP agreed within 0.05 eV on a centre and 1 point on a share nine times in ten, but another choice of orbitals often changes a share by 10 to 60% of itself, and typically moves a centre by 0.1 eV, or by 0.3 for an early metal's d and 0.7 for a metal's p."}, "notes": ["Our DFT code projects the states on free atoms' orbitals, made orthogonal by Löwdin's method, and our own script averages over energy, so counts and shares are approximate.", "A shell's centre is the mean energy of the middle 80% of its filled states, over all its element's atoms, and its marks are the means around their 10% and 90% points. Its count includes its share of the bonds, so a formally empty shell has one too.", "Energies are from the Fermi level, and states are counted down to −17 eV. A shell may have gaps between its marks, so its centre is a mean and needn't be a level. Weight in a distant band can pull a mark far out, and the centre too.", "Densities of states are of both spins, and are converged to about 5%, except beside narrow peaks and in dips. Those at the Fermi level are averaged over about 0.1 eV, so beside a steep edge they take in its tail.", "The empty d shell of Sr is projected on for the shares, and not for the counts.", "The d shells of Sr and Sc are wide enough to take in part of the neighbours' states, so their weight in the filled states and at the Fermi level can be too high."], "caution": "Some of these results are doubtful; see the notes after them.", "structure": {"cell": {"a": 8.648}, "sites": [["Sr", "4a", 0, 0, 0], ["Sc", "4c", 0.25, 0.25, 0.25], ["Mg", "16e", 0.6238, 0.6238, 0.6238]], "relaxed_in": "r²SCAN", "starting_structure": "a calculated one from the Alexandria database"}, "values": {"filled_shells": {"Sc 3d": {"electrons_per_atom": 1.9, "centre_eV": -0.73, "lower_mark_eV": -2.4, "upper_mark_eV": -0.1}}, "states_at_the_fermi_level_per_eV_per_atom": 0.72, "mean_states_per_eV_per_atom_in_ranges_from_the_fermi_level": {"−1.5 to 0 eV": 0.62, "−0.3 to 0 eV": 0.81, "0 to 0.3 eV": 0.72, "0 to 1.5 eV": 0.78}, "shares_at_the_fermi_level_percent": {"Sc 3d": 41, "Sr 4d": 19, "the rest": 40}, "states_at_the_fermi_level_per_eV_per_atom_of_its_element": {"Sr 4d": 0.8, "Sc 3d": 1.79}}, "ground_state": {"method": "r²SCAN", "program": "our DFT code", "energy_above_hull_meV_per_atom": 75, "magnetic_order": "none"}, "notes_on_the_results": {"notes": ["Within 1.5 eV of the Fermi level the density of states, per eV and atom and averaged over about 0.1 eV, is highest (1.56) at +0.65 eV. It stays above half of that from +0.28 to +0.97 eV. Within 1.5 eV of the Fermi level it is lowest (0.008) at +1.30 eV.", "The rest of the states lies in shells that aren't named, such as most elements' outer s, or in no orbital, as between the atoms. At the Fermi level it is so large that the named shells are a poor description. Most metals' empty p shells aren't projected on, so their neighbours' counts and shares take in part of that weight."]}, "run_times": {"this_property": ["Our DFT code, r²SCAN single point with density of states, 2 runs (6 atoms, 7×7×7 k-mesh, 13×13×13 k-mesh for the density of states): 33 to 40 s each on 4 vCPUs (Intel Xeon).", "Of these, the runs added for the analysis of the shells (methods run: r²SCAN) used 2.7 vCPU-minutes.", "Of these, the runs added for the analysis of the Fermi level (methods run: r²SCAN) used 2.2 vCPU-minutes.", "A calculation may also rest on runs that weren't added for it."]}}